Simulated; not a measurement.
{"formula": "Si", "space_group": "P6/mmm", "property": "band gap under pressure", "method": {"name": "r²SCAN, from cells of slightly less and more volume with the shape and atoms relaxed, at 0 K", "program": "dft", "known_error": "In our tests of r²SCAN on nine mostly stiff crystals without moments, the gap's dE/d ln V was on average 1.0 eV from the measured one and its dE/dP 7 meV per GPa, though a soft crystal's error per GPa can be many times that."}, "notes": ["The remaining notes are on the crystal's structure and ground state.", "The gap in r²SCAN is typically 20 to 30% too narrow, by our tests."], "caution": "The crystal's structure or ground state is in some doubt; see the notes after the results.", "structure": {"cell": {"a": 10.179, "c": 10.341}, "sites": [["Si", "4h", "1/3", "2/3", 0.3877], ["Si", "6j", 0.2421, 0, 0], ["Si", "6m", 0.1325, 0.265, 0.5], ["Si", "12n", 0.3805, 0, 0.1867], ["Si", "12o", 0.2094, 0.4188, 0.3121]], "relaxed_in": "r²SCAN", "starting_structure": "a calculated one from the Alexandria database"}, "values": {"gap_slope_with_pressure_meV_per_GPa": -40.4, "gap_slope_with_log_volume_eV": 3.18, "least_direct_gap_slope_with_log_volume_eV": 3.06, "hydrostatic_bulk_modulus_GPa": 78.7}, "measured": ["Measured on Si (Fd-3m): bulk modulus 97.9 GPa (diamond anvil XRD).", "Measured on Si (cubic): bulk modulus 97.8 GPa (single crystal, 293 K, from single-crystal elastic constants).", "Measured on Si (Fd-3m): bulk modulus 97.6 GPa.", "Measured on Si (Fd-3m): pressure slope of the gap -14 meV/GPa (indirect).", "Measured on Si (Fd-3m): pressure slope of the gap -14.1 meV/GPa.", "Measured on Si (diamond, Fd-3m): pressure slope of the gap -14 meV/GPa (290 K)."], "ground_state": {"method": "r²SCAN", "program": "dft", "energy_above_hull_meV_per_atom": 111, "band_gap_eV": 1.21, "magnetic_order": "none"}, "notes_on_the_results": {"notes": ["With 2% less and more volume (steps of 0.02 in ln V), and the shape and atoms relaxed, the pressure changes by +1.64 and −1.51 GPa, which is a bulk modulus of 78.7 GPa. Each 1% of volume changes a by 0.32% and c by 0.35%.", "The r²SCAN gap changes by −65 meV when squeezed and by +63 meV when stretched, so dE/d ln V is 3.18 eV and dE/dP is −40.4 meV per GPa.", "The least direct gap changes by −62 meV when squeezed and by +60 meV when stretched, so its dE/d ln V is 3.06 eV and its dE/dP is −38.9 meV per GPa.", "The remaining notes are on the crystal's structure and ground state.", "Another structure of this formula, a measured one (COD 4104917) in space group Fd-3m, lies 111 meV per atom below the crystal."]}, "run_times": {"this_property": ["r²SCAN relaxation in a fixed cell, 5 runs (40 atoms, 4×4×4 k-mesh): from 16 s (1 step) to 49 s (4 steps) on 16 vCPUs (Intel Xeon), summing to 2.5 min.", "r²SCAN single point with band energies, 3 runs (40 atoms, 3×3×3 k-mesh, bands at 25 k-points): 13 to 25 s each on 16 vCPUs (Intel Xeon), summing to 59 s.", "Together these used 56 vCPU-minutes."]}}